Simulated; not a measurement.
{"formula": "Ir2InAl", "space_group": "P4/mmm", "property": "orbital make-up of the electronic states", "method": {"name": "r²SCAN, with Löwdin's projections of the states", "program": "our DFT code", "known_error": "In our tests on 61 crystals, our DFT code and VASP agreed within 0.05 eV on a centre and 1 point on a share nine times in ten, but another choice of orbitals often changes a share by 10 to 60% of itself, and typically moves a centre by 0.1 eV, or by 0.3 for an early metal's d and 0.7 for a metal's p."}, "notes": ["Our DFT code projects the states on free atoms' orbitals, made orthogonal by Löwdin's method, and our own script averages over energy, so counts and shares are approximate.", "A shell's centre is the mean energy of the middle 80% of its filled states, over all its element's atoms, and its marks are the means around their 10% and 90% points. Its count includes its share of the bonds, so a formally empty shell has one too.", "Energies are from the Fermi level, and states are counted down to −12 eV, or −17 for In 5s, In 5p and Al 3p. A shell may have gaps between its marks, so its centre is a mean and needn't be a level. Weight in a distant band can pull a mark far out, and the centre too.", "Densities of states are of both spins, and are converged to about 5%, except beside narrow peaks and in dips. Those at the Fermi level are averaged over about 0.1 eV, so beside a steep edge they take in its tail.", "The rest of the states lies in shells that aren't named, such as most elements' outer s, or in no orbital, as between the atoms. Most metals' empty p shells aren't projected on, so their neighbours' counts and shares take in part of that weight.", "These states are calculated without spin–orbit coupling, which would split In 5p and Ir 5d."], "structure": {"cell": {"a": 2.987, "c": 6.772}, "sites": [["Ir", "2g", 0, 0, 0.279], ["In", "1c", 0.5, 0.5, 0], ["Al", "1d", 0.5, 0.5, 0.5]], "relaxed_in": "r²SCAN", "starting_structure": "a calculated one from the Alexandria database"}, "values": {"filled_shells": {"Ir 5d": {"electrons_per_atom": 8.2, "centre_eV": -2.91, "lower_mark_eV": -5.5, "upper_mark_eV": -1.1}, "In 5s": {"electrons_per_atom": 0.9, "centre_eV": -7.32, "lower_mark_eV": -10.3, "upper_mark_eV": -4.1}, "In 5p": {"electrons_per_atom": 2.1, "centre_eV": -4.68, "lower_mark_eV": -8.8, "upper_mark_eV": -1.4}, "Al 3p": {"electrons_per_atom": 2.1, "centre_eV": -4.81, "lower_mark_eV": -8.4, "upper_mark_eV": -1.6}}, "states_at_the_fermi_level_per_eV_per_atom": 0.32, "mean_states_per_eV_per_atom_in_ranges_from_the_fermi_level": {"−1.5 to 0 eV": 0.63, "−0.3 to 0 eV": 0.33, "0 to 0.3 eV": 0.27, "0 to 1.5 eV": 0.27}, "shares_at_the_fermi_level_percent": {"Ir 5d": 68, "In 5p": 10, "Al 3p": 8, "In 5s": 1, "the rest": 13}, "states_at_the_fermi_level_per_eV_per_atom_of_its_element": {"Ir 5d": 0.43, "In 5s": 0.015, "In 5p": 0.13, "Al 3p": 0.098}}, "ground_state": {"method": "r²SCAN", "program": "our DFT code", "energy_above_hull_meV_per_atom": 42, "magnetic_order": "none"}, "notes_on_the_results": {"notes": ["Within 1.5 eV of the Fermi level the density of states, per eV and atom and averaged over about 0.1 eV, is highest (1.13) at the lower end of that range. Within 1.5 eV of the Fermi level it is lowest (0.20) at +0.85 eV."]}, "run_times": {"this_property": ["Our DFT code, r²SCAN single point with density of states (4 atoms, 864 k-points, 4,840-point k-mesh for the density of states): 24 s on 4 vCPUs (AMD EPYC)."]}}